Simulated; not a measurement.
{"material": "amorphous La₂Si₂O₇", "defect": "interstitial N", "method": "These results are calculated by density functional theory, in the hybrid HSE06 unless a key names another functional. The film is modelled by 6 periodic cells, with no surface, which were chosen from 8 for a low energy, a wide gap and few dangling bonds. First the learned potential PET-MAD-S 1.6 quenched them from the melt at about 70 K/ps, with springs to keep hot anions from pairing. r²SCAN then aged each by keeping whichever of over 100 local disturbances lowered it, and r²SCAN+rVV10 relaxed it to zero stress. Plain r²SCAN then relaxed its atoms once more. Each site is a random hollow of a cell. The film only relaxes about the defect, and isn't melted or annealed with it, so an impurity that was there during growth may be bonded otherwise. The search can move the defect by a bond or more, and to another place at each charge. Our plane-wave PAW DFT code relaxed each charge at fixed volume and spin, first in r²SCAN (500 eV) from distorted starts and from the neighbouring charges' structures, and then in HSE06 (450 eV) from the best of those, at Γ. Spin–orbit coupling and zero-point motion are left out. Charged cells have Kumagai and Oba's correction, and vertical levels that of Gake et al., both in our own code, with the film's dielectric constants from perturbation theory in r²SCAN, at Γ in one to three of its cells. A carrier that is trapped away from the defect gets a point charge of its own, even in a neutral cell. With a distant carrier the correction is rough, and can be off by more than the error stated below.", "known_error": "In our tests, mostly on vacancies, H and main-group guests in oxides and nitrides, a site's thermodynamic level in HSE06 moved by 0.05 eV in VASP at the same structures (root mean square), by 0.2 in a cell four times as large, and by 0.2 with 60% more starts, which moved a mean of six sites by 0.1. Most hardly moved, and a few by 1 eV or more. Those starts moved HSE06's vertical levels by 0.4 eV, and formation energies in both HSE06 and r²SCAN by 0.2, apart from two sites in Si₃N₄. Where we compared them, HSE06's gaps of such cells lay from about 1.5 eV under measured ones (SiO₂ and AlN) to about 1 over (Nb₂O₅), so whether a level near an edge is in a real film's gap isn't settled.", "check_against_measurements": "In HSE06, eleven vertical levels in amorphous oxides were 0.9 eV from measured absorption, photoemission and detrapping energies (root mean square), which misses our bar of 0.6, though an absorption also has the attraction that these leave out. The error in a change was 1.2 eV, against 2.1 for predicting none. HSE06's thermodynamic levels in two silicate glasses failed against redox potentials in melts: under 80% of pairs were in order, and changes were worse than predicting none. A melt compensates each charge and these cells don't, and the errors follow the defect's charge, by about 1 eV for each unit.", "definitions": "A level is the Fermi level at which two relaxed charges are equal in energy, whatever barrier lies between them. A vertical level keeps the atoms of its first charge, and has no attraction between electron and hole. Each method's edges are its own highest filled and lowest empty levels of the same cell with nothing added. They can be tail states, and they and the film's own traps can lie on the miscoordinated atoms that a fast quench leaves. U is the level at which a charge gains an electron less that at which it loses one. It is given only at sites where every carrier is on or beside the defect, so its mean needn't be the difference of the mean levels. A carrier counts as spread if under about half of it lies in a sphere of 15 atoms' volume. So small a cell can't hold a shallow, hydrogen-like state. A state with no unpaired electron is spin-restricted. Each method has its own state of each charge, which is the lowest that it found, except that one with a spread carrier has to be 0.7 eV lower to count, and one with a carrier trapped elsewhere 0.5 eV. Charges that weren't tried can be lower, as the film itself can trap further carriers. A bond is any contact within 0.45 Å of the covalent radii's sum that no third atom bridges at over 80°. But two cations, or two anions, that have two N or O neighbours in common count as bonded only if they share a filled orbital near the gap. Formation energies have the Fermi level at the method's own valence edge, and exchange atoms with N₂ molecules. They leave out what the glass itself gained, where undoing the defect shows a gain.", "charges_tried": ["+1", "0", "−1", "−2", "−3"], "sites": 6, "levels": [{"charges": "+1/0", "above_valence_edge_in_hse06_ev": {"mean": 2.64, "standard_deviation": 0.46, "sites": 6}, "below_conduction_edge_in_hse06_ev": {"mean": 3.2, "standard_deviation": 0.56, "sites": 6}, "above_valence_edge_by_site_in_hse06_ev": [2.69, 1.85, 2.52, 3.23, 2.65, 2.89], "above_valence_edge_in_r2scan_ev": {"mean": 1.87, "standard_deviation": 0.46, "sites": 6}}, {"charges": "0/−1", "above_valence_edge_in_hse06_ev": {"mean": 3.09, "standard_deviation": 0.47, "sites": 6}, "below_conduction_edge_in_hse06_ev": {"mean": 2.74, "standard_deviation": 0.54, "sites": 6}, "above_valence_edge_by_site_in_hse06_ev": [2.9, 2.71, 3.48, 2.48, 3.31, 3.66], "above_valence_edge_in_r2scan_ev": {"mean": 2.24, "standard_deviation": 0.5, "sites": 6}}, {"charges": "−1/−2", "above_valence_edge_in_hse06_ev": {"mean": 3.77, "standard_deviation": 0.58, "sites": 6}, "below_conduction_edge_in_hse06_ev": {"mean": 2.06, "standard_deviation": 0.44, "sites": 6}, "above_valence_edge_by_site_in_hse06_ev": [4.41, 3.43, 4.22, 4.13, 2.9, 3.54], "above_valence_edge_in_r2scan_ev": {"mean": 2.83, "standard_deviation": 0.57, "sites": 6}, "notes_on_hse06": ["At 2 of the 6 sites neither charge is the lowest anywhere in the gap."]}, {"charges": "−2/−3", "above_valence_edge_in_hse06_ev": {"mean": 2.74, "standard_deviation": 0.59, "sites": 6}, "below_conduction_edge_in_hse06_ev": {"mean": 3.09, "standard_deviation": 0.49, "sites": 6}, "above_valence_edge_by_site_in_hse06_ev": [3.31, 2.03, 3.49, 2.87, 2.22, 2.54], "above_valence_edge_in_r2scan_ev": {"mean": 1.96, "standard_deviation": 0.55, "sites": 6}}, {"charges": "+1/−1", "above_valence_edge_in_hse06_ev": {"mean": 2.86, "standard_deviation": 0.33, "sites": 6}, "below_conduction_edge_in_hse06_ev": {"mean": 2.97, "standard_deviation": 0.45, "sites": 6}, "above_valence_edge_by_site_in_hse06_ev": [2.79, 2.28, 3.0, 2.85, 2.98, 3.27], "above_valence_edge_in_r2scan_ev": {"mean": 2.06, "standard_deviation": 0.36, "sites": 6}}, {"charges": "0/−2", "above_valence_edge_in_hse06_ev": {"mean": 3.43, "standard_deviation": 0.32, "sites": 6}, "below_conduction_edge_in_hse06_ev": {"mean": 2.4, "standard_deviation": 0.26, "sites": 6}, "above_valence_edge_by_site_in_hse06_ev": [3.65, 3.07, 3.85, 3.3, 3.11, 3.6], "above_valence_edge_in_r2scan_ev": {"mean": 2.54, "standard_deviation": 0.35, "sites": 6}, "notes_on_hse06": ["At 1 of the 6 sites neither charge is the lowest anywhere in the gap."]}, {"charges": "−1/−3", "above_valence_edge_in_hse06_ev": {"mean": 3.26, "standard_deviation": 0.56, "sites": 6}, "below_conduction_edge_in_hse06_ev": {"mean": 2.58, "standard_deviation": 0.44, "sites": 6}, "above_valence_edge_by_site_in_hse06_ev": [3.86, 2.73, 3.85, 3.5, 2.56, 3.04], "above_valence_edge_in_r2scan_ev": {"mean": 2.39, "standard_deviation": 0.54, "sites": 6}}, {"charges": "0/−3", "above_valence_edge_in_hse06_ev": {"mean": 3.2, "standard_deviation": 0.39, "sites": 6}, "below_conduction_edge_in_hse06_ev": {"mean": 2.63, "standard_deviation": 0.31, "sites": 6}, "above_valence_edge_by_site_in_hse06_ev": [3.54, 2.72, 3.73, 3.16, 2.81, 3.25], "above_valence_edge_in_r2scan_ev": {"mean": 2.34, "standard_deviation": 0.4, "sites": 6}}], "vertical_levels": [{"from_charge": "+1", "to_charge": "0", "above_valence_edge_in_hse06_ev": {"mean": 4.58, "standard_deviation": 0.37, "sites": 5}, "below_conduction_edge_in_hse06_ev": {"mean": 1.24, "standard_deviation": 0.53, "sites": 5}, "above_valence_edge_by_site_in_hse06_ev": [4.34, null, 4.38, 5.23, 4.59, 4.36], "notes_on_hse06": ["At 1 of the 6 sites there is no value, as a carrier lay away from the defect, the orbital nearest the gap wasn't the defect's, the changed state wasn't found on it, or a calculation failed. The mean leaves such sites out."]}, {"from_charge": "0", "to_charge": "+1", "above_valence_edge_in_hse06_ev": {"mean": 0.41, "standard_deviation": 0.69, "sites": 6}, "below_conduction_edge_in_hse06_ev": {"mean": 5.43, "standard_deviation": 0.81, "sites": 6}, "above_valence_edge_by_site_in_hse06_ev": [-0.02, -0.53, 0.65, 0.09, 0.86, 1.37], "notes_on_hse06": ["At 2 of the 6 sites it lies within the valence band."]}, {"from_charge": "0", "to_charge": "−1", "above_valence_edge_in_hse06_ev": {"mean": 4.87, "standard_deviation": 0.45, "sites": 6}, "below_conduction_edge_in_hse06_ev": {"mean": 0.97, "standard_deviation": 0.53, "sites": 6}, "above_valence_edge_by_site_in_hse06_ev": [4.54, 4.36, 5.23, 4.81, 4.7, 5.56]}, {"from_charge": "−1", "to_charge": "0", "above_valence_edge_in_hse06_ev": {"mean": 1.35, "standard_deviation": 0.49, "sites": 6}, "below_conduction_edge_in_hse06_ev": {"mean": 4.48, "standard_deviation": 0.6, "sites": 6}, "above_valence_edge_by_site_in_hse06_ev": [1.12, 0.93, 1.73, 0.7, 1.85, 1.77]}, {"from_charge": "−2", "to_charge": "−1", "above_valence_edge_in_hse06_ev": {"mean": 1.04, "standard_deviation": 0.44, "sites": 4}, "below_conduction_edge_in_hse06_ev": {"mean": 4.86, "standard_deviation": 0.32, "sites": 4}, "above_valence_edge_by_site_in_hse06_ev": [1.34, null, 1.47, 0.82, null, 0.52], "notes_on_hse06": ["At 2 of the 6 sites there is no value, as a carrier lay away from the defect, the orbital nearest the gap wasn't the defect's, the changed state wasn't found on it, or a calculation failed. The mean leaves such sites out."]}, {"from_charge": "−2", "to_charge": "−3", "above_valence_edge_in_hse06_ev": {"mean": 4.45, "standard_deviation": 0.65, "sites": 6}, "below_conduction_edge_in_hse06_ev": {"mean": 1.38, "standard_deviation": 0.58, "sites": 6}, "above_valence_edge_by_site_in_hse06_ev": [4.93, 3.61, 5.05, 4.87, 3.65, 4.59]}, {"from_charge": "−3", "to_charge": "−2", "above_valence_edge_in_hse06_ev": {"mean": 1.36, "standard_deviation": 0.61, "sites": 5}, "below_conduction_edge_in_hse06_ev": {"mean": 4.49, "standard_deviation": 0.52, "sites": 5}, "above_valence_edge_by_site_in_hse06_ev": [1.78, 0.63, 2.06, 1.47, 0.85, null], "notes_on_hse06": ["At 1 of the 6 sites there is no value, as a carrier lay away from the defect, the orbital nearest the gap wasn't the defect's, the changed state wasn't found on it, or a calculation failed. The mean leaves such sites out."]}], "u_by_charge_in_hse06_ev": {"0": {"mean": 0.45, "standard_deviation": 0.65, "sites": 6}, "−1": {"mean": 0.68, "standard_deviation": 0.83, "sites": 6}, "−2": {"mean": -1.03, "standard_deviation": 0.28, "sites": 6}}, "states_in_hse06": [{"charge": "+1", "sites_by_where_its_carriers_lie": {"on or beside the defect": 6}, "sites_where_it_is_the_lowest_of_the_charges_tried_somewhere_in_the_gap": 6, "sites_by_unpaired_electrons": {"2": 5, "0": 1}, "sites_by_element_with_most_spin": {"N": 5}, "sites_with_a_new_bond_between_anions": {"N–O": 6}, "spin_on_the_added_N_where_the_state_has_unpaired_electrons": {"mean": 1.32, "standard_deviation": 0.04, "sites": 5}, "bonds_of_the_added_N": {"O": {"mean_number": 1.2, "mean_length_angstrom": 1.3}, "La": {"mean_number": 1.2, "mean_length_angstrom": 2.66}, "Si": {"mean_number": 0.2, "mean_length_angstrom": 1.79}}, "formation_energy_in_hse06_ev": {"mean": 0.72, "standard_deviation": 0.8, "sites": 6}, "formation_energy_in_r2scan_ev": {"mean": 1.37, "standard_deviation": 0.83, "sites": 6}}, {"charge": "0", "sites_by_where_its_carriers_lie": {"on or beside the defect": 6}, "sites_where_it_is_the_lowest_of_the_charges_tried_somewhere_in_the_gap": 5, "sites_by_unpaired_electrons": {"1": 6}, "sites_by_element_with_most_spin": {"N": 5, "O": 1}, "sites_with_a_new_bond_between_anions": {"N–O": 6}, "spin_on_the_added_N_where_the_state_has_unpaired_electrons": {"mean": 0.62, "standard_deviation": 0.1, "sites": 6}, "bonds_of_the_added_N": {"La": {"mean_number": 1.3, "mean_length_angstrom": 2.55}, "O": {"mean_number": 1.0, "mean_length_angstrom": 1.33}, "Si": {"mean_number": 0.7, "mean_length_angstrom": 1.77}}, "formation_energy_in_hse06_ev": {"mean": 3.36, "standard_deviation": 0.47, "sites": 6}, "formation_energy_in_r2scan_ev": {"mean": 3.24, "standard_deviation": 0.5, "sites": 6}}, {"charge": "−1", "sites_by_where_its_carriers_lie": {"on or beside the defect": 6}, "sites_where_it_is_the_lowest_of_the_charges_tried_somewhere_in_the_gap": 4, "sites_by_unpaired_electrons": {"0": 6}, "sites_with_a_new_bond_between_anions": {"N–O": 6}, "bonds_of_the_added_N": {"La": {"mean_number": 1.7, "mean_length_angstrom": 2.53}, "O": {"mean_number": 1.0, "mean_length_angstrom": 1.47}, "Si": {"mean_number": 0.8, "mean_length_angstrom": 1.76}}, "formation_energy_in_hse06_ev": {"mean": 6.45, "standard_deviation": 0.25, "sites": 6}, "formation_energy_in_r2scan_ev": {"mean": 5.49, "standard_deviation": 0.22, "sites": 6}}, {"charge": "−2", "sites_by_where_its_carriers_lie": {"on or beside the defect": 6}, "sites_where_it_is_the_lowest_of_the_charges_tried_somewhere_in_the_gap": 0, "sites_by_unpaired_electrons": {"1": 6}, "sites_by_element_with_most_spin": {"N": 6}, "spin_on_the_added_N_where_the_state_has_unpaired_electrons": {"mean": 0.82, "standard_deviation": 0.08, "sites": 6}, "bonds_of_the_added_N": {"La": {"mean_number": 2.5, "mean_length_angstrom": 2.61}, "Si": {"mean_number": 1.0, "mean_length_angstrom": 1.72}}, "formation_energy_in_hse06_ev": {"mean": 10.22, "standard_deviation": 0.57, "sites": 6}, "formation_energy_in_r2scan_ev": {"mean": 8.32, "standard_deviation": 0.49, "sites": 6}}, {"charge": "−3", "sites_where_it_is_the_lowest_of_the_charges_tried_somewhere_in_the_gap": 6, "sites_by_unpaired_electrons": {"0": 6}, "bonds_of_the_added_N": {"La": {"mean_number": 2.7, "mean_length_angstrom": 2.57}, "Si": {"mean_number": 1.2, "mean_length_angstrom": 1.67}}, "formation_energy_in_hse06_ev": {"mean": 12.97, "standard_deviation": 1.08, "sites": 6}, "formation_energy_in_r2scan_ev": {"mean": 10.27, "standard_deviation": 0.99, "sites": 6}}], "film": {"cells": 6, "atoms_in_a_cell": {"La": 20, "O": 70, "Si": 20}, "atoms_of_all_its_cells_by_number_of_bonds_in_r2scan": {"La": {"6": 12, "7": 42, "8": 59, "9": 7}, "O": {"2": 26, "3": 247, "4": 147}, "Si": {"4": 120}}, "density_in_r2scan_rvv10_g_per_cm3": 4.7, "static_dielectric_constant_in_r2scan": 13.55, "electronic_dielectric_constant_in_r2scan": 3.26, "gap_in_hse06_ev": 5.83, "gap_in_r2scan_ev": 4.61, "cells_found_to_trap_one_hole_stably_with_nothing_added_in_hse06": "6 of 6", "level_of_that_hole_above_valence_edge_in_hse06_ev": {"mean": 1.02, "standard_deviation": 0.19, "sites": 6}, "cells_found_to_trap_one_electron_stably_with_nothing_added_in_hse06": "6 of 6", "level_of_that_electron_above_valence_edge_in_hse06_ev": {"mean": 5.15, "standard_deviation": 0.28, "sites": 6}}, "run_times": ["a batch of r²SCAN relaxations in our DFT code, 239 runs (110 to 111 atoms): 13 to 1,008 s each on 16 vCPUs (AMD EPYC, Intel Xeon).", "a batch of HSE06 relaxations in our DFT code, 58 runs (2 to 111 atoms): 13 to 557 s each on 16 vCPUs (AMD EPYC, Intel Xeon).", "a batch of HSE06 single points in our DFT code, 6 runs (111 atoms): 509 to 934 s each on 16 vCPUs (AMD EPYC)."]}